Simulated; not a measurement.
{"material": "amorphous Fe₆₆Co₁₉P₁₅", "nominal_atomic_percent": {"Co": 19.0, "Fe": 66.0, "P": 15.0}, "how_its_cells_were_made": "The learned potential PET-OMat-S 1.0 cooled 4 melts of about 100 atoms (starting temperature 1600 to 1700 K) at 18 K/ps, with its pressure corrected to DFT's, to 45% of their starting temperature, and then to 300 K in a few ps. VASP, in r²SCAN at one k-point, with collinear spin from a ferromagnetic start, then relaxed each glass's atoms and volume at 0 K. So fast a quench leaves more disorder than a real glass has, and the composition may really crystallise or unmix.", "cell": "Number 2 of 4. One cell's values scatter about the glass's.", "atoms_in_the_cell": {"Co": 19, "Fe": 66, "P": 15}, "structure": {"method": "A learned potential's quench, relaxed in r²SCAN by VASP.", "cubic_cell_side_angstrom": 10.54, "positions_angstrom": {"Co": [[8.72, 7.21, 5.08], [9.25, 4.74, 5.85], [6.8, 6.0, 6.15], [9.4, 5.44, 9.89], [8.32, 3.34, 9.86], [5.97, 0.82, 3.33], [7.34, 7.11, 2.62], [9.93, 1.59, 8.8], [3.08, 3.24, 6.28], [2.21, 8.18, 9.42], [0.3, 8.62, 4.96], [8.67, 6.47, 7.55], [5.98, 5.33, 3.62], [5.67, 3.85, 9.61], [7.65, 4.73, 1.29], [2.48, 4.93, 1.96], [1.36, 2.93, 1.85], [2.92, 9.14, 3.25], [8.51, 0.9, 2.71]], "Fe": [[1.79, 9.49, 0.83], [5.27, 4.28, 1.39], [5.0, 2.85, 4.53], [5.6, 10.41, 7.48], [4.37, 0.02, 1.48], [4.04, 6.97, 3.62], [4.51, 5.17, 5.81], [1.59, 7.27, 2.87], [2.71, 7.88, 5.41], [8.53, 7.98, 9.47], [4.03, 2.46, 2.18], [8.28, 10.51, 7.83], [8.63, 2.36, 6.91], [1.54, 5.27, 9.63], [2.54, 1.42, 0.26], [0.26, 3.13, 10.38], [8.49, 0.79, 10.47], [2.16, 5.34, 4.86], [6.32, 8.22, 0.36], [2.37, 2.7, 4.12], [0.28, 0.2, 7.0], [6.92, 1.87, 8.68], [0.2, 7.02, 8.68], [0.11, 0.82, 0.94], [0.08, 9.72, 2.89], [0.46, 6.46, 6.4], [8.82, 9.21, 1.2], [1.66, 2.8, 8.45], [8.51, 5.06, 3.53], [5.03, 7.75, 6.61], [4.09, 5.97, 10.2], [7.52, 4.43, 7.91], [3.16, 3.65, 10.5], [3.83, 8.15, 1.04], [7.09, 3.82, 5.37], [6.75, 2.17, 0.94], [3.3, 9.57, 7.32], [5.59, 2.95, 7.01], [2.05, 0.73, 2.47], [7.3, 8.94, 6.13], [5.54, 8.79, 2.68], [3.67, 4.37, 8.25], [1.63, 0.33, 9.01], [6.91, 1.03, 5.55], [4.71, 7.96, 8.99], [10.53, 5.31, 1.62], [4.31, 1.05, 5.88], [10.09, 4.18, 8.05], [7.7, 9.4, 3.76], [4.98, 9.45, 4.95], [9.67, 7.55, 2.82], [1.72, 0.02, 4.92], [9.23, 3.0, 1.79], [3.86, 10.05, 9.74], [9.54, 8.6, 7.07], [10.25, 9.61, 9.48], [0.45, 2.55, 5.98], [2.93, 6.69, 7.65], [6.26, 10.41, 9.89], [0.22, 3.92, 3.75], [9.29, 0.05, 5.19], [6.99, 3.0, 3.11], [0.12, 1.53, 3.57], [4.02, 1.69, 8.4], [6.91, 6.0, 9.73], [0.06, 7.63, 0.51]], "P": [[8.53, 6.78, 0.89], [6.87, 10.36, 1.57], [3.9, 4.54, 3.57], [6.76, 8.63, 8.38], [1.65, 4.71, 7.15], [1.29, 8.53, 7.28], [5.36, 5.8, 8.0], [3.85, 0.7, 3.76], [4.8, 1.87, 10.46], [0.05, 6.11, 4.23], [5.42, 6.54, 1.64], [2.09, 6.76, 0.71], [2.32, 1.23, 6.89], [8.89, 2.61, 4.5], [6.3, 7.48, 4.57]]}}, "density": {"method": "The volume that VASP's r²SCAN gave after the learned potential's quench.", "known_error": "Against 31 measured amorphous metals it was 3% high on average, and its root-mean-square error in a change was 9%.", "g_per_cm3": 7.47}}